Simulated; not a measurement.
{"formula": "PdSeICl", "space_group": "P-1", "property": "relaxed structure and formation energy", "method": {"name": "r²SCAN+rVV10", "program": "dft", "known_error": "On layered crystals in our tests, it missed measured formation enthalpies by 0.08 eV per atom and volumes by 1.9% on average. Its competing phases and elements may have used any of our builds. Put on one zero, their energies agreed within 0.13 meV per atom in nine of ten, but about one magnetic run in fifty ended in another state."}, "notes": ["The values with spin–orbit coupling rest on a further run, with no atom moved. All the others leave it out.", "The hull is built from a list of measured and predicted phases of these elements, in the same method. Most of those were relaxed by a learned potential and then loosely by DFT, which in a few left the potential's cell as it was.", "In our tests the cohesive energies of 22 transition metals missed by 0.4 eV per atom on average, and a compound carries its elements' errors in proportion.", "Our list of phases has no other structure of this formula, so none was compared."], "caution": "Some of these results are doubtful; see the notes after them.", "structure": {"cell": {"a": 4.111, "b": 6.599, "c": 8.778, "alpha": 113.87, "beta": 93.08, "gamma": 98.61}, "sites": [["Pd", "2i", 0.2385, 0.2525, 0.5038], ["Se", "2i", 0.3556, 0.6559, 0.6573], ["I", "2i", 0.2883, 0.2856, 0.0731], ["Cl", "2i", 0.1271, 0.8535, 0.3211]], "relaxed_in": "r²SCAN+rVV10", "before_relaxation": {"source": "a calculated one, made by putting other elements into a structure from the Materials Project or the Crystallography Open Database and relaxing it with the learned potential PET-OMat", "space_group": "P-1", "cell": {"a": 4.35, "b": 6.617, "c": 10.02, "alpha": 108.02, "beta": 96.06, "gamma": 101.52}, "sites": [["Pd", "2i", 0.2367, 0.2497, 0.4999], ["Se", "2i", 0.3749, 0.6365, 0.6343], ["I", "2i", 0.2838, 0.3221, 0.1254], ["Cl", "2i", 0.0932, 0.8709, 0.3467]]}}, "values": {"formation_energy_eV_per_atom": -0.388, "energy_above_hull_meV_per_atom": 31, "cohesive_energy_eV_per_atom": 2.87, "band_gap_eV": 0.73, "gap_is_direct": false, "least_direct_gap_eV": 0.98, "density_g_per_cm3": 5.41, "volume_Å3_per_atom": 26.7, "magnetic_order": "none", "formation_energy_with_spin_orbit_eV_per_atom": -0.388, "band_gap_with_spin_orbit_eV": 0.69, "least_direct_gap_with_spin_orbit_eV": 0.99, "dimensions_of_bonding": 2, "is_polar": false, "nearest_neighbours_Å": {"Pd–Se": 2.4, "Pd–Cl": 2.42, "Se–I": 2.57}, "neighbours": {"Pd": "3 Se (1 at 2.40, 1 at 2.41 and 1 at 3.02 Å) and 3 Cl (1 at 2.42, 1 at 2.43 and 1 at 3.26 Å)", "Se": "3 Pd (1 at 2.40, 1 at 2.41 and 1 at 3.02 Å) and 1 I at 2.57 Å", "I": "1 Se at 2.57 Å", "Cl": "3 Pd (1 at 2.42, 1 at 2.43 and 1 at 3.26 Å, the nearest two 95° apart)"}, "shortest_distances_of_other_pairs_Å": {"Pd–Pd": 3.58}, "lowest_mixture_of_other_formulas": [{"formula": "PdSeCl", "space_group": "P4_2/mmc", "share_of_atoms": 0.75, "formation_energy_eV_per_atom": -0.558, "structure_is_from": "OQMD"}, {"formula": "I2", "share_of_atoms": 0.25}], "energy_above_that_mixture_meV_per_atom": 31}, "notes_on_the_results": {"notes": ["DFT reaches this structure both by itself and after a learned potential has taken the relaxation's first steps. No distortion of lower symmetry was looked for, except any that an order of spins or orbitals brings, so the crystal may be unstable against one.", "The crystal's relaxation moved far from the starting structure.", "Through its 3 Cl, Pd shares edges with 2 Pd, and corners with 2 Pd (Pd–Cl–Pd 91°). That count leaves out Se and I.", "The strongest bonds, judged by their lengths, form layers, and the shortest contact between those is I–Cl at 3.47 Å.", "The formation energy is relative to fcc Pd (ferromagnetic in r²SCAN+rVV10, unlike the real metal; the moments lower that metal by about 10 meV per Pd atom), trigonal Se, solid I₂ and Cl₂ molecules.", "No moments survive from a start with parallel spins.", "The band gap is indirect, from a point near k = (−0.09, 0.07, 0.12) to a point near k = (0.44, 0.06, 0). The least direct gap lies at the zone-boundary point k = (0.5, −0.5, 0). Here k is in the reciprocal axes of the conventional cell.", "In our tests on compounds of Rh, Ir, Pd, Pt or Au with oxygen or a halogen, so narrow a gap in r²SCAN+rVV10 was typically 45 to 65% narrower than HSE06's, which may itself be too wide."]}, "run_times": {"relaxation_and_ground_state": ["r²SCAN+rVV10 single point, 3 runs (8 atoms): from 15 s (72 k-points) to 24 s (48 k-points, spin-polarised) on 4 vCPUs (Intel Xeon), summing to 55 s.", "r²SCAN+rVV10 single point, 2 runs (8 atoms, 240 k-points): 7 to 16 s each on 16 vCPUs.", "r²SCAN+rVV10 relaxation, 5 runs (8 atoms): from 13 s (200 k-points, 2 steps) to 16 s (24 k-points, 7 steps) on 16 vCPUs (Intel Xeon), summing to 75 s.", "r²SCAN+rVV10 single point with band energies, 3 runs (8 atoms, 112 k-points): from 7 s (bands at 15 k-points) to 13 s (bands at 347 k-points) on 16 vCPUs (Intel Xeon), summing to 28 s.", "r²SCAN+rVV10+SOC single point with band energies (8 atoms, 72 k-points, bands at 15 k-points): 10 s on 16 vCPUs (Intel Xeon).", "Together these used 40 vCPU-minutes."]}}